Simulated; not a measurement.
{"series": "Hf0.5Zr0.5O2 with n Sr on cation sites and 2n Ta on cation sites, in a cell of 32 formula units, stress-free", "what_changes": "the number n", "about": "These values are gathered from the members' own records, and the series may have further members that aren't given here. A pair of members is compared in the methods that have both. The methods disagree on it if two put it in opposite orders, each by more than any stated margin, and it's otherwise too close to tell if one is within that margin. Signs are counted likewise. A percentage is null where the mean size is within the margin. Agreement between methods doesn't show that they're right.", "quantities": [{"quantity": "the monoclinic (P2₁/c) phase's energy over the polar phase's, in meV per formula unit", "methods_and_checks": ["DFT, from structures that the learned potential PET-MAD proposed. Each semilocal functional has its own relaxations, and any other method is a single point on those of r²SCAN+rVV10. The nearest checks against measurements follow, for r²SCAN+rVV10. The tetragonal phase's energy over the monoclinic's at 0 K, against the heats of that change in hot HfO2 and ZrO2: 28% too high on 2 values (mark 30%); the change is 98% off. This missed our marks. Whether the dopants with which one lab found a high remanent polarisation (Y, La, Sr, Ba, Nd, Sm and Er) favour polar over monoclinic HfO2, at 6.25%, more than those with a low one (Al, Ga, In, Mg, Co and Ni): 42 of 42 pairs go the right way. This met our marks. The order within either group wasn't tested. Which way HfO2's phases move with more Y, Sr, Ba, Mg or Ce, against experiment: 5 of 6 go the right way. This met our marks. The wrong one is Mg's."], "members": [{"member": "n = 0 (Hf16Zr16O64)", "r²SCAN+rVV10": -38.9, "r²SCAN": -55.7, "PBEsol": -56.4, "LDA": -44.2, "HSE06": -65.6}, {"member": "n = 1 (Zr15Hf14Ta2SrO64)", "r²SCAN+rVV10": -33.7, "r²SCAN": -49.5, "PBEsol": -50.9, "LDA": -38.9, "HSE06": -59.3}, {"member": "n = 2 (Hf13Zr13Ta4Sr2O64)", "r²SCAN+rVV10": -48.5, "r²SCAN": -62.4, "PBEsol": -64.2, "LDA": -52.8, "HSE06": -72.2}], "agreement": {"margin": 2.0, "all methods": {"on_each_member's_sign": {"agree": 3, "disagree": 0}, "on_each_pair's_order": {"agree": 3, "disagree": 0}}, "r²SCAN against r²SCAN+rVV10": {"on_each_member's_sign": {"agree": 3, "disagree": 0}, "on_each_pair's_order": {"agree": 3, "disagree": 0}, "mean_difference": -15.5, "mean_absolute_difference_as_percent_of_the_mean_size": 38.4, "mean_absolute_difference_in_changes_between_members_as_percent_of_their_mean_size": 19.6}, "PBEsol against r²SCAN+rVV10": {"on_each_member's_sign": {"agree": 3, "disagree": 0}, "on_each_pair's_order": {"agree": 3, "disagree": 0}, "mean_difference": -16.8, "mean_absolute_difference_as_percent_of_the_mean_size": 41.6, "mean_absolute_difference_in_changes_between_members_as_percent_of_their_mean_size": 12.2}, "LDA against r²SCAN+rVV10": {"on_each_member's_sign": {"agree": 3, "disagree": 0}, "on_each_pair's_order": {"agree": 3, "disagree": 0}, "mean_difference": -4.93, "mean_absolute_difference_as_percent_of_the_mean_size": 12.2, "mean_absolute_difference_in_changes_between_members_as_percent_of_their_mean_size": 6.8}, "HSE06 against r²SCAN+rVV10": {"on_each_member's_sign": {"agree": 3, "disagree": 0}, "on_each_pair's_order": {"agree": 3, "disagree": 0}, "mean_difference": -25.3, "mean_absolute_difference_as_percent_of_the_mean_size": 62.8, "mean_absolute_difference_in_changes_between_members_as_percent_of_their_mean_size": 20.3}}}, {"quantity": "the tetragonal (P4₂/nmc) phase's energy over the polar phase's, in meV per formula unit", "methods_and_checks": ["DFT, from structures that the learned potential PET-MAD proposed. Each semilocal functional has its own relaxations, and any other method is a single point on those of r²SCAN+rVV10. The nearest checks against measurements follow, for r²SCAN+rVV10. The tetragonal phase's energy over the monoclinic's at 0 K, against the heats of that change in hot HfO2 and ZrO2: 28% too high on 2 values (mark 30%); the change is 98% off. This missed our marks. Whether the dopants with which one lab found a high remanent polarisation (Y, La, Sr, Ba, Nd, Sm and Er) favour polar over monoclinic HfO2, at 6.25%, more than those with a low one (Al, Ga, In, Mg, Co and Ni): 42 of 42 pairs go the right way. This met our marks. The order within either group wasn't tested. Which way HfO2's phases move with more Y, Sr, Ba, Mg or Ce, against experiment: 5 of 6 go the right way. This met our marks. The wrong one is Mg's."], "members": [{"member": "n = 0 (Hf16Zr16O64)", "r²SCAN+rVV10": 53.9, "r²SCAN": 56.4, "PBEsol": 50.5, "LDA": 39.2, "HSE06": 54.2}, {"member": "n = 1 (Zr15Hf14Ta2SrO64)", "note": "Its own record lists a doubt. The cell that is listed as tetragonal is so only on average. It has distorted with the cell's own period, and only 41% of the Hf and Zr that could have eight bonds keep them. An undistorted tetragonal phase would lie higher.", "r²SCAN+rVV10": 34.0, "r²SCAN": 35.0, "PBEsol": 32.6, "LDA": 26.3, "HSE06": 33.7}, {"member": "n = 2 (Hf13Zr13Ta4Sr2O64)", "note": "Its own record lists a doubt. The cell that is listed as tetragonal is so only on average. It has distorted with the cell's own period, and only 42% of the Hf and Zr that could have eight bonds keep them. An undistorted tetragonal phase would lie higher.", "r²SCAN+rVV10": 3.4, "r²SCAN": 7.2, "PBEsol": 3.7, "LDA": -4.5, "HSE06": 9.2}], "agreement": {"margin": 2.0, "all methods": {"on_each_member's_sign": {"agree": 2, "disagree": 1}, "on_each_pair's_order": {"agree": 3, "disagree": 0}}, "r²SCAN against r²SCAN+rVV10": {"on_each_member's_sign": {"agree": 3, "disagree": 0}, "on_each_pair's_order": {"agree": 3, "disagree": 0}, "mean_difference": 2.43, "mean_absolute_difference_as_percent_of_the_mean_size": 8.0, "mean_absolute_difference_in_changes_between_members_as_percent_of_their_mean_size": 5.5}, "PBEsol against r²SCAN+rVV10": {"on_each_member's_sign": {"agree": 3, "disagree": 0}, "on_each_pair's_order": {"agree": 3, "disagree": 0}, "mean_difference": -1.5, "mean_absolute_difference_as_percent_of_the_mean_size": 5.6, "mean_absolute_difference_in_changes_between_members_as_percent_of_their_mean_size": 7.3}, "LDA against r²SCAN+rVV10": {"on_each_member's_sign": {"agree": 2, "disagree": 1}, "on_each_pair's_order": {"agree": 3, "disagree": 0}, "mean_difference": -10.1, "mean_absolute_difference_as_percent_of_the_mean_size": 33.2, "mean_absolute_difference_in_changes_between_members_as_percent_of_their_mean_size": 13.9}, "HSE06 against r²SCAN+rVV10": {"on_each_member's_sign": {"agree": 3, "disagree": 0}, "on_each_pair's_order": {"agree": 3, "disagree": 0}, "mean_difference": 1.93, "mean_absolute_difference_as_percent_of_the_mean_size": 7.0, "mean_absolute_difference_in_changes_between_members_as_percent_of_their_mean_size": 12.1}}}, {"quantity": "the polar phase's gap, in eV", "methods_and_checks": ["DFT, from structures that the learned potential PET-MAD proposed. Each semilocal functional has its own relaxations, and any other method is a single point on those of r²SCAN+rVV10. The gap counts a defect's level. The nearest checks against measurements follow. The HSE06 gap, against a film of Hf0.5Zr0.5O2: 6% too high on 1 value (mark 10%). This met our marks."], "members": [{"member": "n = 0 (Hf16Zr16O64)", "r²SCAN+rVV10": 4.58, "r²SCAN": 4.58, "PBEsol": 4.03, "LDA": 4.05, "HSE06": 5.72}, {"member": "n = 1 (Zr15Hf14Ta2SrO64)", "r²SCAN+rVV10": 4.11, "r²SCAN": 4.13, "PBEsol": 3.62, "LDA": 3.61, "HSE06": 5.25}, {"member": "n = 2 (Hf13Zr13Ta4Sr2O64)", "r²SCAN+rVV10": 4.04, "r²SCAN": 4.06, "PBEsol": 3.55, "LDA": 3.53, "HSE06": 5.15}], "agreement": {"margin": 0.03, "all methods": {"on_each_member's_sign": {"agree": 3, "disagree": 0}, "on_each_pair's_order": {"agree": 3, "disagree": 0}}, "r²SCAN against r²SCAN+rVV10": {"on_each_member's_sign": {"agree": 3, "disagree": 0}, "on_each_pair's_order": {"agree": 3, "disagree": 0}, "mean_difference": 0.0133, "mean_absolute_difference_as_percent_of_the_mean_size": 0.3, "mean_absolute_difference_in_changes_between_members_as_percent_of_their_mean_size": 3.7}, "PBEsol against r²SCAN+rVV10": {"on_each_member's_sign": {"agree": 3, "disagree": 0}, "on_each_pair's_order": {"agree": 3, "disagree": 0}, "mean_difference": -0.51, "mean_absolute_difference_as_percent_of_the_mean_size": 12.0, "mean_absolute_difference_in_changes_between_members_as_percent_of_their_mean_size": 11.1}, "LDA against r²SCAN+rVV10": {"on_each_member's_sign": {"agree": 3, "disagree": 0}, "on_each_pair's_order": {"agree": 3, "disagree": 0}, "mean_difference": -0.513, "mean_absolute_difference_as_percent_of_the_mean_size": 12.1, "mean_absolute_difference_in_changes_between_members_as_percent_of_their_mean_size": 5.6}, "HSE06 against r²SCAN+rVV10": {"on_each_member's_sign": {"agree": 3, "disagree": 0}, "on_each_pair's_order": {"agree": 3, "disagree": 0}, "mean_difference": 1.13, "mean_absolute_difference_as_percent_of_the_mean_size": 26.6, "mean_absolute_difference_in_changes_between_members_as_percent_of_their_mean_size": 5.6}}}, {"quantity": "the barrier to uniform reversal by the tetragonal structure, in meV per formula unit", "methods_and_checks": ["DFT, from structures that the learned potential PET-MAD proposed. Each semilocal functional has its own relaxations, and any other method is a single point on those of r²SCAN+rVV10. A barrier is its top over the starting state, so it leaves out the larger climb from any lower structure on the way. Barriers have no measured values. The nearest checks against measurements follow, for r²SCAN+rVV10. The steepest slope of a uniform reversal's energy against its polarisation, on the route where it's least, against the coercive fields along c of (111) HfO2 films with Ce, Y or Zr: 7.7 times as large on 5 values (mark 50%). This missed our marks. Films switch by nuclei and moving walls."], "members": [{"member": "n = 0 (Hf16Zr16O64)", "r²SCAN+rVV10": 62.2, "r²SCAN": 61.1, "PBEsol": 59.2, "LDA": 56.9, "HSE06": 59.4}, {"member": "n = 1 (Zr15Hf14Ta2SrO64)", "r²SCAN+rVV10": 52.6, "r²SCAN": 50.8, "PBEsol": 50.3, "LDA": 48.2, "HSE06": 48.9}, {"member": "n = 2 (Hf13Zr13Ta4Sr2O64)", "r²SCAN+rVV10": 47.5, "r²SCAN": 46.5, "PBEsol": 45.6, "LDA": 43.7, "HSE06": 47.5}], "agreement": {"margin": 2.0, "all methods": {"on_each_member's_sign": {"agree": 3, "disagree": 0}, "on_each_pair's_order": {"agree": 2, "disagree": 0, "too_close_to_tell": 1}}, "r²SCAN against r²SCAN+rVV10": {"on_each_member's_sign": {"agree": 3, "disagree": 0}, "on_each_pair's_order": {"agree": 3, "disagree": 0}, "mean_difference": -1.3, "mean_absolute_difference_as_percent_of_the_mean_size": 2.4, "mean_absolute_difference_in_changes_between_members_as_percent_of_their_mean_size": 5.4}, "PBEsol against r²SCAN+rVV10": {"on_each_member's_sign": {"agree": 3, "disagree": 0}, "on_each_pair's_order": {"agree": 3, "disagree": 0}, "mean_difference": -2.4, "mean_absolute_difference_as_percent_of_the_mean_size": 4.4, "mean_absolute_difference_in_changes_between_members_as_percent_of_their_mean_size": 7.5}, "LDA against r²SCAN+rVV10": {"on_each_member's_sign": {"agree": 3, "disagree": 0}, "on_each_pair's_order": {"agree": 3, "disagree": 0}, "mean_difference": -4.5, "mean_absolute_difference_as_percent_of_the_mean_size": 8.3, "mean_absolute_difference_in_changes_between_members_as_percent_of_their_mean_size": 10.2}, "HSE06 against r²SCAN+rVV10": {"on_each_member's_sign": {"agree": 3, "disagree": 0}, "on_each_pair's_order": {"agree": 2, "disagree": 0, "too_close_to_tell": 1}, "mean_difference": -2.17, "mean_absolute_difference_as_percent_of_the_mean_size": 4.0, "mean_absolute_difference_in_changes_between_members_as_percent_of_their_mean_size": 25.2}}}, {"quantity": "the barrier to uniform reversal across the cation planes, in meV per formula unit", "methods_and_checks": ["DFT, from structures that the learned potential PET-MAD proposed. Each semilocal functional has its own relaxations, and any other method is a single point on those of r²SCAN+rVV10. A barrier is its top over the starting state, so it leaves out the larger climb from any lower structure on the way. Barriers have no measured values. The nearest checks against measurements follow, for r²SCAN+rVV10. The steepest slope of a uniform reversal's energy against its polarisation, on the route where it's least, against the coercive fields along c of (111) HfO2 films with Ce, Y or Zr: 7.7 times as large on 5 values (mark 50%). This missed our marks. Films switch by nuclei and moving walls."], "members": [{"member": "n = 0 (Hf16Zr16O64)", "r²SCAN+rVV10": 148.2, "r²SCAN": 161.8, "PBEsol": 152.4, "LDA": 148.3, "HSE06": 181.5}, {"member": "n = 1 (Zr15Hf14Ta2SrO64)", "r²SCAN+rVV10": 139.8, "r²SCAN": 151.3, "PBEsol": 140.9, "LDA": 138.5, "HSE06": 169.6}, {"member": "n = 2 (Hf13Zr13Ta4Sr2O64)", "r²SCAN+rVV10": 142.6, "r²SCAN": 155.6, "PBEsol": 143.2, "LDA": 139.7, "HSE06": 173.4}], "agreement": {"margin": 2.0, "all methods": {"on_each_member's_sign": {"agree": 3, "disagree": 0}, "on_each_pair's_order": {"agree": 2, "disagree": 0, "too_close_to_tell": 1}}, "r²SCAN against r²SCAN+rVV10": {"on_each_member's_sign": {"agree": 3, "disagree": 0}, "on_each_pair's_order": {"agree": 3, "disagree": 0}, "mean_difference": 12.7, "mean_absolute_difference_as_percent_of_the_mean_size": 8.8, "mean_absolute_difference_in_changes_between_members_as_percent_of_their_mean_size": 25.0}, "PBEsol against r²SCAN+rVV10": {"on_each_member's_sign": {"agree": 3, "disagree": 0}, "on_each_pair's_order": {"agree": 3, "disagree": 0}, "mean_difference": 1.97, "mean_absolute_difference_as_percent_of_the_mean_size": 1.4, "mean_absolute_difference_in_changes_between_members_as_percent_of_their_mean_size": 42.9}, "LDA against r²SCAN+rVV10": {"on_each_member's_sign": {"agree": 3, "disagree": 0}, "on_each_pair's_order": {"agree": 2, "disagree": 0, "too_close_to_tell": 1}, "mean_difference": -1.37, "mean_absolute_difference_as_percent_of_the_mean_size": 1.0, "mean_absolute_difference_in_changes_between_members_as_percent_of_their_mean_size": 35.7}, "HSE06 against r²SCAN+rVV10": {"on_each_member's_sign": {"agree": 3, "disagree": 0}, "on_each_pair's_order": {"agree": 3, "disagree": 0}, "mean_difference": 31.3, "mean_absolute_difference_as_percent_of_the_mean_size": 21.8, "mean_absolute_difference_in_changes_between_members_as_percent_of_their_mean_size": 41.7}}}, {"quantity": "the barrier on the lowest free path found, in meV per formula unit", "methods_and_checks": ["DFT, from structures that the learned potential PET-MAD proposed. Each semilocal functional has its own relaxations, and any other method is a single point on those of r²SCAN+rVV10. A barrier is its top over the starting state, so it leaves out the larger climb from any lower structure on the way. On a free path the rows of atoms needn't reverse in step, so its barrier depends on the cell's size. The main method is r²SCAN+rVV10. The other methods have only the saddle that is highest in the main one. Barriers have no measured values. The nearest checks against measurements follow, for r²SCAN+rVV10. The steepest slope of a uniform reversal's energy against its polarisation, on the route where it's least, against the coercive fields along c of (111) HfO2 films with Ce, Y or Zr: 7.7 times as large on 5 values (mark 50%). This missed our marks. Films switch by nuclei and moving walls."], "members": [{"member": "n = 0 (Hf16Zr16O64)", "r²SCAN+rVV10": 56.8, "r²SCAN": 61.4, "PBEsol": 56.3, "LDA": 55.9}, {"member": "n = 1 (Zr15Hf14Ta2SrO64)", "r²SCAN+rVV10": 47.7, "r²SCAN": 44.4, "PBEsol": 45.6, "LDA": 42.2, "HSE06": 44.0}, {"member": "n = 2 (Hf13Zr13Ta4Sr2O64)", "r²SCAN+rVV10": 27.2, "r²SCAN": 22.8, "PBEsol": 26.3, "LDA": 29.0, "HSE06": 21.7}]}, {"quantity": "the polarisation that reverses by the tetragonal structure, in μC/cm²", "methods_and_checks": ["DFT, from structures that the learned potential PET-MAD proposed. Each semilocal functional has its own relaxations, and any other method is a single point on those of r²SCAN+rVV10. The nearest checks against measurements follow, for r²SCAN+rVV10. The polarisation by the tetragonal route, against spontaneous ones inferred from Y-doped HfO2 films: 12% off on 3 values (mark 20%). This met our marks. That polarisation, against √3 times the remanent one of (111) HfO2 films with Ce, Y or Zr: 2.1 times as large on 5 values (mark 20%); the changes are 46% off; 2 of 2 go the right way. This missed our marks. A remanent value counts only the part of a film that is polar and switches."], "members": [{"member": "n = 0 (Hf16Zr16O64)", "r²SCAN+rVV10": 53.8, "r²SCAN": 52.0, "PBEsol": 54.5, "LDA": 56.7}, {"member": "n = 1 (Zr15Hf14Ta2SrO64)", "r²SCAN+rVV10": 53.8, "r²SCAN": 51.7, "PBEsol": 54.3, "LDA": 56.8}, {"member": "n = 2 (Hf13Zr13Ta4Sr2O64)", "r²SCAN+rVV10": 50.4, "r²SCAN": 47.6, "PBEsol": 50.9, "LDA": 53.6}], "agreement": {"margin": 0.3, "all methods": {"on_each_member's_sign": {"agree": 3, "disagree": 0}, "on_each_pair's_order": {"agree": 2, "disagree": 0, "too_close_to_tell": 1}}, "r²SCAN against r²SCAN+rVV10": {"on_each_member's_sign": {"agree": 3, "disagree": 0}, "on_each_pair's_order": {"agree": 2, "disagree": 0, "too_close_to_tell": 1}, "mean_difference": -2.23, "mean_absolute_difference_as_percent_of_the_mean_size": 4.2, "mean_absolute_difference_in_changes_between_members_as_percent_of_their_mean_size": 29.4}, "PBEsol against r²SCAN+rVV10": {"on_each_member's_sign": {"agree": 3, "disagree": 0}, "on_each_pair's_order": {"agree": 2, "disagree": 0, "too_close_to_tell": 1}, "mean_difference": 0.567, "mean_absolute_difference_as_percent_of_the_mean_size": 1.1, "mean_absolute_difference_in_changes_between_members_as_percent_of_their_mean_size": 5.9}, "LDA against r²SCAN+rVV10": {"on_each_member's_sign": {"agree": 3, "disagree": 0}, "on_each_pair's_order": {"agree": 2, "disagree": 0, "too_close_to_tell": 1}, "mean_difference": 3.03, "mean_absolute_difference_as_percent_of_the_mean_size": 5.8, "mean_absolute_difference_in_changes_between_members_as_percent_of_their_mean_size": 8.8}}}, {"quantity": "the polarisation that reverses across the cation planes, in μC/cm²", "methods_and_checks": ["DFT, from structures that the learned potential PET-MAD proposed. Each semilocal functional has its own relaxations, and any other method is a single point on those of r²SCAN+rVV10. The nearest checks against measurements follow, for r²SCAN+rVV10. The polarisation by the tetragonal route, against spontaneous ones inferred from Y-doped HfO2 films: 12% off on 3 values (mark 20%). This met our marks. That polarisation, against √3 times the remanent one of (111) HfO2 films with Ce, Y or Zr: 2.1 times as large on 5 values (mark 20%); the changes are 46% off; 2 of 2 go the right way. This missed our marks. A remanent value counts only the part of a film that is polar and switches."], "members": [{"member": "n = 0 (Hf16Zr16O64)", "r²SCAN+rVV10": 67.3, "r²SCAN": 68.5, "PBEsol": 67.0, "LDA": 66.7}, {"member": "n = 1 (Zr15Hf14Ta2SrO64)", "r²SCAN+rVV10": 66.9, "r²SCAN": 68.4, "PBEsol": 66.8, "LDA": 66.3}, {"member": "n = 2 (Hf13Zr13Ta4Sr2O64)", "r²SCAN+rVV10": 72.8, "r²SCAN": 74.3, "PBEsol": 72.3, "LDA": 72.1}], "agreement": {"margin": 0.3, "all methods": {"on_each_member's_sign": {"agree": 3, "disagree": 0}, "on_each_pair's_order": {"agree": 2, "disagree": 0, "too_close_to_tell": 1}}, "r²SCAN against r²SCAN+rVV10": {"on_each_member's_sign": {"agree": 3, "disagree": 0}, "on_each_pair's_order": {"agree": 2, "disagree": 0, "too_close_to_tell": 1}, "mean_difference": 1.4, "mean_absolute_difference_as_percent_of_the_mean_size": 2.0, "mean_absolute_difference_in_changes_between_members_as_percent_of_their_mean_size": 5.1}, "PBEsol against r²SCAN+rVV10": {"on_each_member's_sign": {"agree": 3, "disagree": 0}, "on_each_pair's_order": {"agree": 2, "disagree": 0, "too_close_to_tell": 1}, "mean_difference": -0.3, "mean_absolute_difference_as_percent_of_the_mean_size": 0.4, "mean_absolute_difference_in_changes_between_members_as_percent_of_their_mean_size": 6.8}, "LDA against r²SCAN+rVV10": {"on_each_member's_sign": {"agree": 3, "disagree": 0}, "on_each_pair's_order": {"agree": 3, "disagree": 0}, "mean_difference": -0.633, "mean_absolute_difference_as_percent_of_the_mean_size": 0.9, "mean_absolute_difference_in_changes_between_members_as_percent_of_their_mean_size": 1.7}}}]}